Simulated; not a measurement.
{"formula": "Ba2Au3Zn4Bi", "space_group": "P-4m2", "property": "Bader charges", "method": {"name": "r²SCAN, with Bader's analysis of the density", "program": "our DFT code", "known_error": "In our tests on over 100 crystals, our DFT code's and VASP's mean charges of an element differed by 0.01 e in the median, and by about 0.3 e at most, in perchlorates, where our DFT code's match a calculation with all the electrons."}, "notes": ["Sites are numbered by element in the order of the structure's list, and are given only where an element's atoms differ by 0.05 e or more.", "A Bader charge is not an oxidation state: in a salt it's usually smaller, and in an alloy it also counts how the atoms share the space.", "Our own script averages the atoms' charges, and gives any maximum of the density on a bond between two like atoms of a non-metal or metalloid to those atoms.", "Electrons between the atoms, as in an electride, count as an atom's unless the density has a maximum there.", "The values leave out spin–orbit coupling."], "values": {"mean_charges_e": {"Ba": 1.32, "Au": -1.02, "Zn": 0.2, "Bi": -0.39}, "charges_of_unlike_sites_e": {"Au1": -0.87, "Au2": -1.09, "Zn1": 0.26, "Zn2": 0.26, "Zn3": 0.14}, "mean_basin_volumes_Å3": {"Ba": 26.5, "Au": 28.8, "Zn": 17.1, "Bi": 30.6}}, "structure": {"cell": {"a": 4.748, "c": 10.572}, "sites": [["Ba", "2g", 0, 0.5, 0.2588], ["Au", "1a", 0, 0, 0], ["Au", "2g", 0, 0.5, 0.6097], ["Zn", "1c", 0.5, 0.5, 0.5], ["Zn", "1d", 0, 0, 0.5], ["Zn", "2g", 0, 0.5, 0.8548], ["Bi", "1b", 0.5, 0.5, 0]], "relaxed_in": "r²SCAN", "starting_structure": "a calculated one from the Alexandria database"}, "ground_state": {"method": "r²SCAN", "program": "our DFT code", "energy_above_hull_meV_per_atom": 99, "magnetic_order": "none"}, "run_times": {"this_property": ["Our DFT code, r²SCAN single point with Bader charges (10 atoms, 384 k-points): 52 s on 4 vCPUs (Intel Xeon)."]}}